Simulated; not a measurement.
{"formula": "RuSe2", "space_group": "Pa-3", "property": "point defect", "of": {"defect": "Cl on Se's site"}, "method": {"name": "r²SCAN supercell at one k-point, searched from several starting structures in PBEsol, corrected for its size, and set against HSE06's band edges", "program": "VASP 6.6.1, with our DFT code for the band edges and the permittivity, and pydefect 0.10.1 for the correction"}, "notes": ["Charges from +1 to −1 were calculated, in a supercell of 48 atoms whose images lie 10.3 Å apart. There, at one mean-value k-point, away from Γ, VASP relaxed eleven defect structures with PBEsol, and then, with r²SCAN, the best at each charge that the defect held. A relaxation stops, often at its first step in the second functional, once it is predicted to gain under 4 meV more in the first or 8 meV in the second, and that gain is counted. One that runs out of steps may have up to 50 meV left. The size correction (after Kumagai and Oba) uses a static permittivity of 21."], "caution": "Some of these results are doubtful; see the notes after them.", "structure": {"cell": {"a": 5.971}, "sites": [["Ru", "4a", 0, 0, 0], ["Se", "8c", 0.3803, 0.3803, 0.3803]], "relaxed_in": "r²SCAN", "starting_structure": "a measured one from the Crystallography Open Database"}, "values": {"host_band_gap_eV": 1.26, "stable_charges": [1, 0], "transition_levels": [{"charges": "+1/0", "above_valence_band_eV": 1.18, "below_conduction_band_eV": 0.08}], "formation_energy_with_fermi_level_at_valence_band_top_eV": {"+1": -0.06, "0": 1.12, "-1": 3.02}, "formation_energy_with_fermi_level_in_mid_gap_eV": 0.57, "growth_for_these_energies": {"favours_the_defect": "most", "chemical_potentials_from_elements_at_0_K_eV": {"Cl": -1.2, "Se": -0.79}, "in_equilibrium_with": ["Cl₂ gas at 1000 K and 1 bar", "elemental Ru"]}, "unpaired_electrons": {"+1": 0, "0": 1}}, "ground_state": {"method": "r²SCAN", "program": "our DFT code", "energy_above_hull_meV_per_atom": 0, "magnetic_order": "none"}, "notes_on_the_results": {"notes": ["Aligned by the mean electrostatic potential, HSE06's valence-band top lies 0.56 eV below r²SCAN's, and its conduction-band bottom 0.21 eV above r²SCAN's, whose gap is 0.49 eV with the supercell's settings. Unless it is said below, a deep level stays put while those edges move, so its depth changes by that edge's shift.", "At a charge of +1, it has 3 Ru at 2.46 to 2.50 Å and 1 Se at 2.69 Å, where Se had 1 Se at 2.48 Å and 3 Ru at 2.49 Å. At a charge of 0, with one unpaired electron and 50% of the atoms' spin on one Se and one Ru, it has 3 Ru at 2.50 Å and 1 Se at 2.83 Å, where Se had 1 Se at 2.48 Å and 3 Ru at 2.49 Å.", "At a charge of −1 the extra electrons spread widely from each of the search's usual starting structures that settled in PBEsol, whose conduction band lies too low. So four distorted starting structures were relaxed again at a k-point where that band lies 0.65 eV higher. None gave a settled structure with those electrons localised in the gap. A DX centre isn't ruled out.", "Cl₂ is taken as no richer than at 1000 K and 1 bar, and all else is at 0 K. With the Fermi level less than 0.06 eV above the valence-band top its energy is below zero, so it would form until it had pushed the Fermi level back.", "At a charge of −1, where it isn't stable, the last carriers may be the band's own, which only so small a cell holds near the defect. Only the nearest neighbours are listed, so longer bonds may be left out.", "The remaining notes are on the crystal's structure and ground state.", "At its size, the gap in r²SCAN is typically 20 to 40% too narrow, by our tests, and can be under half the real one."], "on_the_method": {"known_error": "Twenty donors' levels were 0.15 eV from measured ones on average, but the seven deeper than 0.1 eV were 0.4 off and the worst 1.4; formation energies were 0.5 eV off for Schottky and Frenkel pairs, nearly all in halides, and a like calculation of neutral oxygen vacancies was 0.8 eV off."}}, "run_times": {"this_property": ["Our DFT code, r²SCAN single point (12 atoms, 54 k-points): 4 s on 4 vCPUs (AMD EPYC).", "Our DFT code, HSE06 single point (12 atoms, 5×5×5 k-mesh): 40 s on 16 vCPUs (Intel Xeon).", "Our DFT code, r²SCAN single point with band energies (12 atoms, 5×5×5 k-mesh, bands at 4 k-points): 4 s on 4 vCPUs (AMD EPYC).", "Our DFT code, r²SCAN DFPT Γ-point phonons, permittivity and Born charges with their ground state (12 atoms, 108 k-points, further k-points of its own for the field's response): 57 s on 16 vCPUs (AMD EPYC).", "pydefect, finite-size charge corrections, 12 runs: 1 s each on 4 vCPUs (AMD EPYC), summing to 12 s.", "Its runs, timed or not, include those on the perfect crystal, and any on an element, but not those behind its hull of competing phases."]}}